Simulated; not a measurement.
{"formula": "Bi4Ta2O11", "space_group": "P-1", "property": "Bader charges", "method": {"name": "r²SCAN, with Bader's analysis of the density", "program": "our DFT code", "known_error": "In our tests on over 100 crystals, our DFT code's and VASP's mean charges of an element differed by 0.01 e in the median, and by about 0.3 e at most, in perchlorates, where our DFT code's match a calculation with all the electrons."}, "notes": ["Sites are numbered by element in the order of the structure's list, and are given only where an element's atoms differ by 0.05 e or more.", "A Bader charge is not an oxidation state: in a salt it's usually smaller, and in an alloy it also counts how the atoms share the space.", "Our own script averages the atoms' charges, and gives any maximum of the density on a bond between two like atoms of a non-metal or metalloid to those atoms.", "The values leave out spin–orbit coupling.", "The remaining notes are on the crystal's structure and ground state.", "With spin–orbit coupling a gap in r²SCAN is usually too narrow, so it needn't be nearer the real one than the gap without."], "caution": "The crystal's structure or ground state is in some doubt; see the notes after the results.", "values": {"mean_charges_e": {"Bi": 1.98, "Ta": 3.04, "O": -1.27}, "charges_of_unlike_sites_e": {"Bi1": 1.94, "Bi2": 1.95, "Bi3": 2.02, "Bi4": 2.0, "O1": -1.24, "O2": -1.24, "O3": -1.26, "O4": -1.26, "O5": -1.29, "O6": -1.29, "O7": -1.3, "O8": -1.29, "O9": -1.29, "O10": -1.28, "O11": -1.24}, "mean_basin_volumes_Å3": {"Bi": 18.8, "Ta": 9.1, "O": 14.0}}, "structure": {"cell": {"a": 6.614, "b": 7.667, "c": 9.943, "alpha": 79.01, "beta": 89.57, "gamma": 89.87}, "sites": [["Bi", "2i", 0.0679, 0.0488, 0.3168], ["Bi", "2i", 0.1093, 0.5459, 0.3316], ["Bi", "2i", 0.249, 0.8733, 0.023], ["Bi", "2i", 0.2646, 0.375, 0.0196], ["Ta", "2i", 0.4105, 0.2025, 0.6907], ["Ta", "2i", 0.4155, 0.7031, 0.6864], ["O", "2i", 0.0409, 0.0874, 0.1048], ["O", "2i", 0.0949, 0.6132, 0.1179], ["O", "2i", 0.1315, 0.2574, 0.6513], ["O", "2i", 0.1315, 0.6566, 0.6732], ["O", "2i", 0.2832, 0.2692, 0.2623], ["O", "2i", 0.2862, 0.8542, 0.2628], ["O", "2i", 0.3428, 0.9464, 0.7131], ["O", "2i", 0.3884, 0.1756, 0.8947], ["O", "2i", 0.4125, 0.6333, 0.9013], ["O", "2i", 0.482, 0.4538, 0.6848], ["O", "2i", 0.494, 0.7825, 0.4998]], "relaxed_in": "r²SCAN", "starting_structure": "a calculated one from the Materials Project"}, "ground_state": {"method": "r²SCAN", "program": "our DFT code", "energy_above_hull_meV_per_atom": 0, "magnetic_order": "none"}, "notes_on_the_results": {"notes": ["The remaining notes are on the crystal's structure and ground state.", "The ground state's band edges weren't searched for again with spin–orbit coupling, so its gap with that may be too wide.", "Without spin–orbit coupling, a wide gap in r²SCAN of an oxide of Bi is typically within about 10% of the measured edge of absorption."]}, "run_times": {"this_property": ["Our DFT code, r²SCAN single point with Bader charges (34 atoms, 90 k-points): 36 s on 16 vCPUs (AMD EPYC)."]}}